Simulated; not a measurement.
{"material": "amorphous Al₀.₆Nb₀.₄O₁.₉ on 4H-SiC", "family": "amorphous insulators on GaN and silicon carbide", "design": {"channel": "4H-SiC", "host": "Al", "guest": "Nb", "share": 0.4, "nitrogen": 0}, "what": "one periodic stack of amorphous Al₀.₆Nb₀.₄O₁.₉ and 4H-SiC(0001), with two interfaces", "formula": "Al22Nb14C120H24O80Si120", "method": "Quenched from the melt with the learned potential PET-MAD, and partly relaxed in r²SCAN with the channel's inner planes held. The barriers use this stack's line-up, HSE06 edges for the channel, and dielectric-dependent PBE0 edges for the vibrating glass. The channel is two mirrored halves, whose backs are capped with hydrogen and face each other across a gap.", "check_against_measurements": {"summary": "Barriers for holes were compared with 18 photoemission values from three groups, mostly of simple oxides on GaN. A change of insulator within one group's values was 0.63 eV off, against 1.03 eV for predicting no change, but among the metal oxides alone it was hardly better than predicting no change. Barriers for electrons failed the same check (1.6 eV off, no better than no change), and oxynitrides, the interface's own dipole and the other properties are unchecked.", "properties": {"barrier for holes": {"bar": "missed, with an error in a change of 0.63 eV, where 0.5 was allowed and predicting no change gives 1.03", "least_change_taken_as_resolved": "0.65 eV"}}, "failed": {"barrier for electrons": "an error in a change of 1.63 eV, against a bar of 0.50 and 1.60 for predicting no change"}}, "known_limit": "Against 12 measured cases on GaN and SiC, ten of this method's conduction edges were within about 0.8 eV, as often high as low. MgO's was about 3 eV too low, and that of an oxide of Al and Ti 1.5 eV too high. So a change in the barrier for electrons between insulators was no better than predicting none.", "caveats": ["By our own rule, a cell is partly crystallised if its cations' strongest Bragg peak is over half a perfect crystal's. Glassy ones have 0.15 to 0.4 of it, and some lie between.", "The hybrid's gaps of these glasses can miss those of real films by about 2 eV either way. Silica's is 9.9 eV against a measured 8.9 (Afanas'ev and Stesmans, 2000), and MgO's barriers on GaN are 2.3 eV for holes and 0.1 for electrons, against a measured 1.2 and 2.8 (Supardan and colleagues, 2019)."], "against_photoemission": "This very pair wasn't compared. In the check's Al₂O₃ on 4H-SiC, the insulator's conduction edge over the channel's valence edge is 0.82 eV below one group's measured value, and the barrier for holes is 0.71 eV above one group's measured value. This design may miss by another amount.", "quench_ps": 13.8, "partly_crystallised": false, "strongest_bragg_peak_of_the_cations": 0.264, "barriers_ev": {"electrons": 0.264, "holes": 2.885}, "r2scan_gap_at_one_k_point_ev": 0.989, "largest_force_left_ev_angstrom": 0.301, "structure_from_learned_potential": {"lattice_angstrom": [[9.228, 5.328, 0.0], [-9.228, 5.328, 0.0], [0.0, 0.0, 45.066]], "sites_fractional": [["Si", 0.9997, 0.5046, 0.6073], ["Si", 0.1667, 0.8371, 0.6075], ["Si", 0.9927, 0.011, 0.6099], ["Si", 0.1621, 0.337, 0.6089], ["Si", 0.3263, 0.6653, 0.6085], ["Si", 0.3295, 0.1636, 0.6072], ["Si", 0.4909, 0.4901, 0.6094], ["Si", 0.6604, 0.8302, 0.609], ["Si", 0.4973, 0.0005, 0.6068], ["Si", 0.6572, 0.331, 0.6058], ["Si", 0.8282, 0.6644, 0.6092], ["Si", 0.8262, 0.1731, 0.6067], ["C", 0.1635, 0.6696, 0.5933], ["C", 0.3309, 1.0, 0.5928], ["C", 0.1633, 0.1698, 0.5954], ["C", 0.3293, 0.4994, 0.5948], ["C", 0.4958, 0.8314, 0.5948], ["C", 0.4931, 0.3303, 0.5925], ["C", 0.6607, 0.663, 0.5956], ["C", 0.8249, 0.0013, 0.5947], ["C", 0.6609, 0.1669, 0.5925], ["C", 0.8298, 0.4993, 0.5942], ["C", 0.9957, 0.8386, 0.5968], ["C", 0.9978, 0.3359, 0.5938], ["Si", 0.1663, 0.6673, 0.552], ["Si", 0.3331, 0.0, 0.5517], ["Si", 0.1661, 0.1675, 0.5527], ["Si", 0.3326, 0.4995, 0.5527], ["Si", 0.4993, 0.8326, 0.5526], ["Si", 0.4987, 0.3329, 0.5516], ["Si", 0.6653, 0.6657, 0.553], ["Si", 0.8316, 0.9997, 0.5526], ["Si", 0.6656, 0.1666, 0.5514], ["Si", 0.8329, 0.5001, 0.5522], ["Si", 0.9991, 0.8347, 0.5533], ["Si", 0.0002, 0.334, 0.552], ["C", 0.1667, 0.5, 0.5384], ["C", 0.3333, 0.8333, 0.5384], ["C", 0.1667, 1.0, 0.5384], ["C", 0.3333, 0.3333, 0.5384], ["C", 0.5, 0.6667, 0.5384], ["C", 0.5, 0.1667, 0.5384], ["C", 0.6667, 0.5, 0.5384], ["C", 0.8333, 0.8333, 0.5384], ["C", 0.6667, 1.0, 0.5384], ["C", 0.8333, 0.3333, 0.5384], ["C", 0.0, 0.6667, 0.5384], ["C", 0.0, 0.1667, 0.5384], ["Si", 0.1667, 0.5, 0.4963], ["Si", 0.3333, 0.8333, 0.4963], ["Si", 0.1667, 1.0, 0.4963], ["Si", 0.3333, 0.3333, 0.4963], ["Si", 0.5, 0.6667, 0.4963], ["Si", 0.5, 0.1667, 0.4963], ["Si", 0.6667, 0.5, 0.4963], ["Si", 0.8333, 0.8333, 0.4963], ["Si", 0.6667, 1.0, 0.4963], ["Si", 0.8333, 0.3333, 0.4963], ["Si", 0.0, 0.6667, 0.4963], ["Si", 0.0, 0.1667, 0.4963], ["C", 0.1667, 0.6667, 0.4824], ["C", 0.3333, 0.0, 0.4824], ["C", 0.1667, 0.1667, 0.4824], ["C", 0.3333, 0.5, 0.4824], ["C", 0.5, 0.8333, 0.4824], ["C", 0.5, 0.3333, 0.4824], ["C", 0.6667, 0.6667, 0.4824], ["C", 0.8333, 0.0, 0.4824], ["C", 0.6667, 0.1667, 0.4824], ["C", 0.8333, 0.5, 0.4824], ["C", 0.0, 0.8333, 0.4824], ["C", 0.0, 0.3333, 0.4824], ["Si", 0.1667, 0.6667, 0.4405], ["Si", 0.3333, 0.0, 0.4405], ["Si", 0.1667, 0.1667, 0.4405], ["Si", 0.3333, 0.5, 0.4405], ["Si", 0.5, 0.8333, 0.4405], ["Si", 0.5, 0.3333, 0.4405], ["Si", 0.6667, 0.6667, 0.4405], ["Si", 0.8333, 0.0, 0.4405], ["Si", 0.6667, 0.1667, 0.4405], ["Si", 0.8333, 0.5, 0.4405], ["Si", 0.0, 0.8333, 0.4405], ["Si", 0.0, 0.3333, 0.4405], ["C", 1.0, 0.5, 0.4266], ["C", 0.1667, 0.8333, 0.4266], ["C", 0.0, 0.0, 0.4266], ["C", 0.1667, 0.3333, 0.4266], ["C", 0.3333, 0.6667, 0.4266], ["C", 0.3333, 0.1667, 0.4266], ["C", 0.5, 0.5, 0.4266], ["C", 0.6667, 0.8333, 0.4266], ["C", 0.5, 1.0, 0.4266], ["C", 0.6667, 0.3333, 0.4266], ["C", 0.8333, 0.6667, 0.4266], ["C", 0.8333, 0.1667, 0.4266], ["Si", 1.0, 0.5, 0.3846], ["Si", 0.1667, 0.8333, 0.3846], ["Si", 0.0, 0.0, 0.3846], ["Si", 0.1667, 0.3333, 0.3846], ["Si", 0.3333, 0.6667, 0.3846], ["Si", 0.3333, 0.1667, 0.3846], ["Si", 0.5, 0.5, 0.3846], ["Si", 0.6667, 0.8333, 0.3846], ["Si", 0.5, 1.0, 0.3846], ["Si", 0.6667, 0.3333, 0.3846], ["Si", 0.8333, 0.6667, 0.3846], ["Si", 0.8333, 0.1667, 0.3846], ["C", 0.1667, 0.6667, 0.3706], ["C", 0.3333, 0.0, 0.3706], ["C", 0.1667, 0.1667, 0.3706], ["C", 0.3333, 0.5, 0.3706], ["C", 0.5, 0.8333, 0.3706], ["C", 0.5, 0.3333, 0.3706], ["C", 0.6667, 0.6667, 0.3706], ["C", 0.8333, 0.0, 0.3706], ["C", 0.6667, 0.1667, 0.3706], ["C", 0.8333, 0.5, 0.3706], ["C", 0.0, 0.8333, 0.3706], ["C", 0.0, 0.3333, 0.3706], ["H", 0.1667, 0.6667, 0.3469], ["H", 0.3333, 0.0, 0.3469], ["H", 0.1667, 0.1667, 0.3469], ["H", 0.3333, 0.5, 0.3469], ["H", 0.5, 0.8333, 0.3469], ["H", 0.5, 0.3333, 0.3469], ["H", 0.6667, 0.6667, 0.3469], ["H", 0.8333, 0.0, 0.3469], ["H", 0.6667, 0.1667, 0.3469], ["H", 0.8333, 0.5, 0.3469], ["H", 0.0, 0.8333, 0.3469], ["H", 0.0, 0.3333, 0.3469], ["Si", 0.0031, 0.5061, 0.9979], ["Si", 0.1714, 0.8407, 0.0001], ["Si", 0.0056, 0.0095, 0.0], ["Si", 0.1735, 0.3374, 0.9982], ["Si", 0.341, 0.6764, 0.9995], ["Si", 0.3399, 0.1738, 0.9987], ["Si", 0.5058, 0.5075, 0.0007], ["Si", 0.6719, 0.8406, 0.0004], ["Si", 0.5014, 0.0049, 0.9989], ["Si", 0.6776, 0.3421, 0.9972], ["Si", 0.8426, 0.6743, 0.9988], ["Si", 0.8357, 0.172, 0.9998], ["C", 0.1713, 0.6717, 0.0129], ["C", 0.3365, 0.0067, 0.0138], ["C", 0.173, 0.1734, 0.0139], ["C", 0.3366, 0.506, 0.0132], ["C", 0.5042, 0.8395, 0.0145], ["C", 0.5075, 0.3402, 0.0127], ["C", 0.6733, 0.6722, 0.0134], ["C", 0.8376, 0.0064, 0.014], ["C", 0.6693, 0.1714, 0.0129], ["C", 0.8394, 0.5071, 0.0138], ["C", 0.0052, 0.8414, 0.0136], ["C", 0.006, 0.3388, 0.0124], ["Si", 0.1673, 0.6672, 0.0553], ["Si", 0.3338, 0.0014, 0.0555], ["Si", 0.1678, 0.1679, 0.0556], ["Si", 0.3333, 0.5008, 0.0555], ["Si", 0.5005, 0.8345, 0.0558], ["Si", 0.5018, 0.3344, 0.0551], ["Si", 0.6679, 0.6671, 0.0556], ["Si", 0.8338, 0.0012, 0.0558], ["Si", 0.6669, 0.1675, 0.0551], ["Si", 0.8341, 0.5011, 0.0553], ["Si", 0.0009, 0.8347, 0.0556], ["Si", 0.0013, 0.3344, 0.055], ["C", 0.1667, 0.5, 0.0697], ["C", 0.3333, 0.8333, 0.0697], ["C", 0.1667, 1.0, 0.0697], ["C", 0.3333, 0.3333, 0.0697], ["C", 0.5, 0.6667, 0.0697], ["C", 0.5, 0.1667, 0.0697], ["C", 0.6667, 0.5, 0.0697], ["C", 0.8333, 0.8333, 0.0697], ["C", 0.6667, 1.0, 0.0697], ["C", 0.8333, 0.3333, 0.0697], ["C", 0.0, 0.6667, 0.0697], ["C", 0.0, 0.1667, 0.0697], ["Si", 0.1667, 0.5, 0.1117], ["Si", 0.3333, 0.8333, 0.1117], ["Si", 0.1667, 1.0, 0.1117], ["Si", 0.3333, 0.3333, 0.1117], ["Si", 0.5, 0.6667, 0.1117], ["Si", 0.5, 0.1667, 0.1117], ["Si", 0.6667, 0.5, 0.1117], ["Si", 0.8333, 0.8333, 0.1117], ["Si", 0.6667, 1.0, 0.1117], ["Si", 0.8333, 0.3333, 0.1117], ["Si", 0.0, 0.6667, 0.1117], ["Si", 0.0, 0.1667, 0.1117], ["C", 0.1667, 0.6667, 0.1257], ["C", 0.3333, 0.0, 0.1257], ["C", 0.1667, 0.1667, 0.1257], ["C", 0.3333, 0.5, 0.1257], ["C", 0.5, 0.8333, 0.1257], ["C", 0.5, 0.3333, 0.1257], ["C", 0.6667, 0.6667, 0.1257], ["C", 0.8333, 0.0, 0.1257], ["C", 0.6667, 0.1667, 0.1257], ["C", 0.8333, 0.5, 0.1257], ["C", 0.0, 0.8333, 0.1257], ["C", 0.0, 0.3333, 0.1257], ["Si", 0.1667, 0.6667, 0.1676], ["Si", 0.3333, 0.0, 0.1676], ["Si", 0.1667, 0.1667, 0.1676], ["Si", 0.3333, 0.5, 0.1676], ["Si", 0.5, 0.8333, 0.1676], ["Si", 0.5, 0.3333, 0.1676], ["Si", 0.6667, 0.6667, 0.1676], ["Si", 0.8333, 0.0, 0.1676], ["Si", 0.6667, 0.1667, 0.1676], ["Si", 0.8333, 0.5, 0.1676], ["Si", 0.0, 0.8333, 0.1676], ["Si", 0.0, 0.3333, 0.1676], ["C", 1.0, 0.5, 0.1815], ["C", 0.1667, 0.8333, 0.1815], ["C", 0.0, 0.0, 0.1815], ["C", 0.1667, 0.3333, 0.1815], ["C", 0.3333, 0.6667, 0.1815], ["C", 0.3333, 0.1667, 0.1815], ["C", 0.5, 0.5, 0.1815], ["C", 0.6667, 0.8333, 0.1815], ["C", 0.5, 1.0, 0.1815], ["C", 0.6667, 0.3333, 0.1815], ["C", 0.8333, 0.6667, 0.1815], ["C", 0.8333, 0.1667, 0.1815], ["Si", 1.0, 0.5, 0.2235], ["Si", 0.1667, 0.8333, 0.2235], ["Si", 0.0, 0.0, 0.2235], ["Si", 0.1667, 0.3333, 0.2235], ["Si", 0.3333, 0.6667, 0.2235], ["Si", 0.3333, 0.1667, 0.2235], ["Si", 0.5, 0.5, 0.2235], ["Si", 0.6667, 0.8333, 0.2235], ["Si", 0.5, 1.0, 0.2235], ["Si", 0.6667, 0.3333, 0.2235], ["Si", 0.8333, 0.6667, 0.2235], ["Si", 0.8333, 0.1667, 0.2235], ["C", 0.1667, 0.6667, 0.2375], ["C", 0.3333, 0.0, 0.2375], ["C", 0.1667, 0.1667, 0.2375], ["C", 0.3333, 0.5, 0.2375], ["C", 0.5, 0.8333, 0.2375], ["C", 0.5, 0.3333, 0.2375], ["C", 0.6667, 0.6667, 0.2375], ["C", 0.8333, 0.0, 0.2375], ["C", 0.6667, 0.1667, 0.2375], ["C", 0.8333, 0.5, 0.2375], ["C", 0.0, 0.8333, 0.2375], ["C", 0.0, 0.3333, 0.2375], ["H", 0.1667, 0.6667, 0.2612], ["H", 0.3333, 0.0, 0.2612], ["H", 0.1667, 0.1667, 0.2612], ["H", 0.3333, 0.5, 0.2612], ["H", 0.5, 0.8333, 0.2612], ["H", 0.5, 0.3333, 0.2612], ["H", 0.6667, 0.6667, 0.2612], ["H", 0.8333, 0.0, 0.2612], ["H", 0.6667, 0.1667, 0.2612], ["H", 0.8333, 0.5, 0.2612], ["H", 0.0, 0.8333, 0.2612], ["H", 0.0, 0.3333, 0.2612], ["O", 0.1569, 0.5613, 0.809], ["O", 0.3129, 0.8397, 0.853], ["Al", 0.3861, 0.7308, 0.7185], ["O", 0.1764, 0.5828, 0.8644], ["Nb", 0.0017, 0.7127, 0.9307], ["O", 0.072, 0.1504, 0.7007], ["O", 0.6927, 0.0775, 0.8578], ["Al", 0.1193, 0.5868, 0.7706], ["O", 0.0122, 0.5209, 0.644], ["O", 0.4543, 0.7084, 0.8623], ["Nb", 0.4939, 0.5459, 0.8833], ["O", 0.7857, 0.3935, 0.6871], ["O", 0.9259, 0.0196, 0.8525], ["O", 0.873, 0.8467, 0.6924], ["Nb", 0.3258, 0.9148, 0.7739], ["O", 0.351, 0.8418, 0.6945], ["O", 0.026, 0.3912, 0.6931], ["O", 0.7199, 0.6648, 0.7537], ["O", 0.5834, 0.6896, 0.9113], ["Al", 0.7873, 0.608, 0.8337], ["Al", 0.1773, 0.5145, 0.6677], ["O", 0.9939, 0.8422, 0.7449], ["O", 0.874, 0.0173, 0.9096], ["O", 0.9921, 0.3338, 0.9175], ["Nb", 0.3491, 0.6992, 0.8286], ["O", 0.705, 0.54, 0.7988], ["Al", 0.2744, 0.1595, 0.7827], ["O", 0.2993, 0.5558, 0.9074], ["O", 0.5909, 0.5796, 0.6928], ["Nb", 0.9772, 0.1928, 0.6741], ["O", 0.1781, 0.8361, 0.9635], ["O", 0.3062, 0.6492, 0.6438], ["O", 0.2811, 0.7119, 0.7498], ["O", 0.4356, 0.3905, 0.9096], ["Al", 0.6866, 0.2151, 0.668], ["O", 0.8984, 0.1793, 0.8056], ["Al", 0.3587, 0.3429, 0.9453], ["O", 0.4565, 0.891, 0.9086], ["O", 0.5032, 0.0102, 0.6431], ["Nb", 0.1577, 0.3921, 0.8871], ["O", 0.1418, 0.3466, 0.6466], ["O", 0.0041, 0.0312, 0.964], ["O", 0.6656, 0.8326, 0.9647], ["Al", 0.0284, 0.4955, 0.8404], ["O", 0.4538, 0.1225, 0.8698], ["Al", 0.9075, 0.4419, 0.7186], ["O", 0.3336, 0.1519, 0.6436], ["O", 0.1002, 0.1039, 0.7996], ["Nb", 0.34, 0.975, 0.672], ["O", 0.8443, 0.1799, 0.963], ["Nb", 0.5825, 0.0808, 0.8894], ["O", 0.5072, 0.1626, 0.6854], ["Al", 0.8909, 0.5541, 0.6663], ["O", 0.8889, 0.5383, 0.9132], ["O", 0.9996, 0.8512, 0.9058], ["O", 0.3039, 0.4155, 0.8603], ["Nb", 0.6816, 0.7719, 0.6856], ["O", 0.1411, 0.9905, 0.8556], ["O", 0.4235, 0.857, 0.8016], ["Al", 0.4695, 0.3015, 0.665], ["O", 0.2998, 0.0634, 0.7515], ["O", 0.9927, 0.3252, 0.8553], ["Al", 0.5238, 0.689, 0.947], ["O", 0.8272, 0.6473, 0.6451], ["O", 0.7614, 0.1105, 0.6911], ["O", 0.4896, 0.5152, 0.9634], ["O", 0.5847, 0.8311, 0.7135], ["O", 0.1869, 0.9819, 0.6974], ["Al", 0.3384, 0.8461, 0.9439], ["O", 0.4185, 0.3371, 0.7886], ["Al", 0.8674, 0.1444, 0.8443], ["O", 0.7774, 0.2706, 0.7373], ["O", 0.9807, 0.0581, 0.6447], ["O", 0.7072, 0.2318, 0.9113], ["O", 0.1935, 0.8527, 0.6436], ["O", 0.5139, 0.9923, 0.7486], ["O", 0.8556, 0.0654, 0.7498], ["O", 0.1368, 0.7714, 0.7826], ["Al", 0.3086, 0.0026, 0.8471], ["O", 0.7022, 0.3511, 0.9621], ["Al", 0.016, 0.8243, 0.7068], ["O", 0.472, 0.4484, 0.6443], ["Al", 0.4133, 0.4779, 0.7088], ["O", 0.9065, 0.7896, 0.8124], ["O", 0.6503, 0.5814, 0.8582], ["Al", 0.0182, 0.9692, 0.8271], ["O", 0.6357, 0.3177, 0.642], ["Nb", 0.0155, 0.209, 0.7727], ["O", 0.9954, 0.5078, 0.9619], ["O", 0.0676, 0.3958, 0.7614], ["Al", 0.3087, 0.7305, 0.8884], ["Al", 0.8454, 0.3768, 0.9365], ["O", 0.4794, 0.991, 0.9635], ["O", 0.3157, 0.565, 0.6974], ["Al", 0.2285, 0.143, 0.7202], ["Nb", 0.5295, 0.5316, 0.7813], ["O", 0.3474, 0.1931, 0.9628], ["O", 0.9901, 0.6511, 0.6977], ["O", 0.1862, 0.2167, 0.7521], ["O", 0.3642, 0.6972, 0.9619], ["O", 0.8208, 0.2024, 0.6424], ["O", 0.1303, 0.1997, 0.9014], ["O", 0.8689, 0.6921, 0.9628], ["O", 0.1964, 0.7468, 0.9159], ["O", 0.3227, 0.0438, 0.807], ["Nb", 0.6995, 0.0775, 0.7329], ["Nb", 0.8873, 0.6944, 0.7714], ["O", 0.3663, 0.3004, 0.6989], ["O", 0.944, 0.5537, 0.7536], ["O", 0.1885, 0.3284, 0.9609], ["O", 0.9017, 0.5424, 0.8368], ["Nb", 0.9752, 0.1549, 0.9366], ["Al", 0.0192, 0.008, 0.8866], ["O", 0.4389, 0.5317, 0.7455], ["O", 0.6602, 0.8214, 0.6459], ["O", 0.4617, 0.627, 0.8052]]}, "structure_after_r2scan": {"lattice_angstrom": [[9.228, 5.328, 0.0], [-9.228, 5.328, 0.0], [0.0, 0.0, 45.066]], "sites_fractional": [["Si", 0.9992, 0.5022, 0.608], ["Si", 0.1683, 0.8351, 0.6081], ["Si", 0.9936, 0.007, 0.6093], ["Si", 0.1625, 0.3347, 0.6086], ["Si", 0.3261, 0.6622, 0.6091], ["Si", 0.3296, 0.1615, 0.6074], ["Si", 0.4912, 0.4894, 0.6087], ["Si", 0.6624, 0.8276, 0.6085], ["Si", 0.4993, 0.9998, 0.6077], ["Si", 0.6578, 0.3302, 0.6063], ["Si", 0.827, 0.6606, 0.6103], ["Si", 0.8267, 0.1709, 0.6062], ["C", 0.1636, 0.6674, 0.5938], ["C", 0.3321, 0.9983, 0.5933], ["C", 0.1638, 0.1675, 0.5953], ["C", 0.3294, 0.498, 0.5947], ["C", 0.4962, 0.8299, 0.5956], ["C", 0.4936, 0.3286, 0.5927], ["C", 0.6618, 0.6606, 0.5953], ["C", 0.8261, 0.9996, 0.5945], ["C", 0.6614, 0.1661, 0.5928], ["C", 0.83, 0.498, 0.5947], ["C", 0.9957, 0.8348, 0.5977], ["C", 0.9982, 0.3345, 0.5939], ["Si", 0.1664, 0.6669, 0.5522], ["Si", 0.3336, 0.9998, 0.5519], ["Si", 0.1664, 0.1672, 0.5526], ["Si", 0.3324, 0.4993, 0.5526], ["Si", 0.4991, 0.8324, 0.5528], ["Si", 0.4987, 0.3324, 0.5516], ["Si", 0.6657, 0.665, 0.5529], ["Si", 0.8319, 0.9997, 0.5523], ["Si", 0.6654, 0.1663, 0.5515], ["Si", 0.8328, 0.4998, 0.5524], ["Si", 0.999, 0.8337, 0.5533], ["Si", 0.0002, 0.334, 0.5521], ["C", 0.1667, 0.5, 0.5384], ["C", 0.3333, 0.8333, 0.5384], ["C", 0.1667, 1.0, 0.5384], ["C", 0.3333, 0.3333, 0.5384], ["C", 0.5, 0.6667, 0.5384], ["C", 0.5, 0.1667, 0.5384], ["C", 0.6667, 0.5, 0.5384], ["C", 0.8333, 0.8333, 0.5384], ["C", 0.6667, 1.0, 0.5384], ["C", 0.8333, 0.3333, 0.5384], ["C", 0.0, 0.6667, 0.5384], ["C", 0.0, 0.1667, 0.5384], ["Si", 0.1667, 0.5, 0.4963], ["Si", 0.3333, 0.8333, 0.4963], ["Si", 0.1667, 1.0, 0.4963], ["Si", 0.3333, 0.3333, 0.4963], ["Si", 0.5, 0.6667, 0.4963], ["Si", 0.5, 0.1667, 0.4963], ["Si", 0.6667, 0.5, 0.4963], ["Si", 0.8333, 0.8333, 0.4963], ["Si", 0.6667, 1.0, 0.4963], ["Si", 0.8333, 0.3333, 0.4963], ["Si", 0.0, 0.6667, 0.4963], ["Si", 0.0, 0.1667, 0.4963], ["C", 0.1667, 0.6667, 0.4824], ["C", 0.3333, 0.0, 0.4824], ["C", 0.1667, 0.1667, 0.4824], ["C", 0.3333, 0.5, 0.4824], ["C", 0.5, 0.8333, 0.4824], ["C", 0.5, 0.3333, 0.4824], ["C", 0.6667, 0.6667, 0.4824], ["C", 0.8333, 0.0, 0.4824], ["C", 0.6667, 0.1667, 0.4824], ["C", 0.8333, 0.5, 0.4824], ["C", 0.0, 0.8333, 0.4824], ["C", 0.0, 0.3333, 0.4824], ["Si", 0.1667, 0.6667, 0.4405], ["Si", 0.3333, 0.0, 0.4405], ["Si", 0.1667, 0.1667, 0.4405], ["Si", 0.3333, 0.5, 0.4405], ["Si", 0.5, 0.8333, 0.4405], ["Si", 0.5, 0.3333, 0.4405], ["Si", 0.6667, 0.6667, 0.4405], ["Si", 0.8333, 0.0, 0.4405], ["Si", 0.6667, 0.1667, 0.4405], ["Si", 0.8333, 0.5, 0.4405], ["Si", 0.0, 0.8333, 0.4405], ["Si", 0.0, 0.3333, 0.4405], ["C", 1.0, 0.5, 0.4266], ["C", 0.1667, 0.8333, 0.4266], ["C", 0.0, 0.0, 0.4266], ["C", 0.1667, 0.3333, 0.4266], ["C", 0.3333, 0.6667, 0.4266], ["C", 0.3333, 0.1667, 0.4266], ["C", 0.5, 0.5, 0.4266], ["C", 0.6667, 0.8333, 0.4266], ["C", 0.5, 1.0, 0.4266], ["C", 0.6667, 0.3333, 0.4266], ["C", 0.8333, 0.6667, 0.4266], ["C", 0.8333, 0.1667, 0.4266], ["Si", 1.0, 0.5, 0.3846], ["Si", 0.1667, 0.8333, 0.3846], ["Si", 0.0, 0.0, 0.3846], ["Si", 0.1667, 0.3333, 0.3846], ["Si", 0.3333, 0.6667, 0.3846], ["Si", 0.3333, 0.1667, 0.3846], ["Si", 0.5, 0.5, 0.3846], ["Si", 0.6667, 0.8333, 0.3846], ["Si", 0.5, 1.0, 0.3846], ["Si", 0.6667, 0.3333, 0.3846], ["Si", 0.8333, 0.6667, 0.3846], ["Si", 0.8333, 0.1667, 0.3846], ["C", 0.1667, 0.6667, 0.3706], ["C", 0.3333, 0.0, 0.3706], ["C", 0.1667, 0.1667, 0.3706], ["C", 0.3333, 0.5, 0.3706], ["C", 0.5, 0.8333, 0.3706], ["C", 0.5, 0.3333, 0.3706], ["C", 0.6667, 0.6667, 0.3706], ["C", 0.8333, 0.0, 0.3706], ["C", 0.6667, 0.1667, 0.3706], ["C", 0.8333, 0.5, 0.3706], ["C", 0.0, 0.8333, 0.3706], ["C", 0.0, 0.3333, 0.3706], ["H", 0.1667, 0.6667, 0.3469], ["H", 0.3333, 0.0, 0.3469], ["H", 0.1667, 0.1667, 0.3469], ["H", 0.3333, 0.5, 0.3469], ["H", 0.5, 0.8333, 0.3469], ["H", 0.5, 0.3333, 0.3469], ["H", 0.6667, 0.6667, 0.3469], ["H", 0.8333, 0.0, 0.3469], ["H", 0.6667, 0.1667, 0.3469], ["H", 0.8333, 0.5, 0.3469], ["H", 0.0, 0.8333, 0.3469], ["H", 0.0, 0.3333, 0.3469], ["Si", 0.0022, 0.5003, 0.9989], ["Si", 0.1702, 0.8343, 0.0005], ["Si", 0.0043, 0.0036, 0.0008], ["Si", 0.1725, 0.3314, 0.9989], ["Si", 0.3396, 0.6696, 0.0005], ["Si", 0.3384, 0.1673, 0.9998], ["Si", 0.5044, 0.502, 0.0012], ["Si", 0.669, 0.8346, 0.0003], ["Si", 0.4993, 0.9985, 0.9991], ["Si", 0.6748, 0.3356, 0.9981], ["Si", 0.841, 0.668, 0.9996], ["Si", 0.836, 0.1683, 0.9999], ["C", 0.1702, 0.6663, 0.0133], ["C", 0.3352, 0.0009, 0.014], ["C", 0.1714, 0.1677, 0.0143], ["C", 0.3356, 0.5005, 0.0136], ["C", 0.5031, 0.8348, 0.0147], ["C", 0.5062, 0.3355, 0.0131], ["C", 0.6722, 0.6677, 0.0134], ["C", 0.8356, 0.0017, 0.0136], ["C", 0.6682, 0.1658, 0.0128], ["C", 0.8378, 0.5014, 0.0141], ["C", 0.0041, 0.8363, 0.0137], ["C", 0.0054, 0.3342, 0.0127], ["Si", 0.1671, 0.6663, 0.0555], ["Si", 0.3334, 0.0002, 0.0557], ["Si", 0.1674, 0.1668, 0.0558], ["Si", 0.3329, 0.4998, 0.0558], ["Si", 0.5004, 0.8339, 0.0559], ["Si", 0.5016, 0.3338, 0.0554], ["Si", 0.6678, 0.6664, 0.0556], ["Si", 0.8332, 0.0004, 0.0557], ["Si", 0.6666, 0.1662, 0.0552], ["Si", 0.8337, 0.5001, 0.0555], ["Si", 0.0009, 0.834, 0.0557], ["Si", 0.0012, 0.3336, 0.0553], ["C", 0.1667, 0.5, 0.0697], ["C", 0.3333, 0.8333, 0.0697], ["C", 0.1667, 1.0, 0.0697], ["C", 0.3333, 0.3333, 0.0697], ["C", 0.5, 0.6667, 0.0697], ["C", 0.5, 0.1667, 0.0697], ["C", 0.6667, 0.5, 0.0697], ["C", 0.8333, 0.8333, 0.0697], ["C", 0.6667, 1.0, 0.0697], ["C", 0.8333, 0.3333, 0.0697], ["C", 0.0, 0.6667, 0.0697], ["C", 0.0, 0.1667, 0.0697], ["Si", 0.1667, 0.5, 0.1117], ["Si", 0.3333, 0.8333, 0.1117], ["Si", 0.1667, 1.0, 0.1117], ["Si", 0.3333, 0.3333, 0.1117], ["Si", 0.5, 0.6667, 0.1117], ["Si", 0.5, 0.1667, 0.1117], ["Si", 0.6667, 0.5, 0.1117], ["Si", 0.8333, 0.8333, 0.1117], ["Si", 0.6667, 1.0, 0.1117], ["Si", 0.8333, 0.3333, 0.1117], ["Si", 0.0, 0.6667, 0.1117], ["Si", 0.0, 0.1667, 0.1117], ["C", 0.1667, 0.6667, 0.1257], ["C", 0.3333, 0.0, 0.1257], ["C", 0.1667, 0.1667, 0.1257], ["C", 0.3333, 0.5, 0.1257], ["C", 0.5, 0.8333, 0.1257], ["C", 0.5, 0.3333, 0.1257], ["C", 0.6667, 0.6667, 0.1257], ["C", 0.8333, 0.0, 0.1257], ["C", 0.6667, 0.1667, 0.1257], ["C", 0.8333, 0.5, 0.1257], ["C", 0.0, 0.8333, 0.1257], ["C", 0.0, 0.3333, 0.1257], ["Si", 0.1667, 0.6667, 0.1676], ["Si", 0.3333, 0.0, 0.1676], ["Si", 0.1667, 0.1667, 0.1676], ["Si", 0.3333, 0.5, 0.1676], ["Si", 0.5, 0.8333, 0.1676], ["Si", 0.5, 0.3333, 0.1676], ["Si", 0.6667, 0.6667, 0.1676], ["Si", 0.8333, 0.0, 0.1676], ["Si", 0.6667, 0.1667, 0.1676], ["Si", 0.8333, 0.5, 0.1676], ["Si", 0.0, 0.8333, 0.1676], ["Si", 0.0, 0.3333, 0.1676], ["C", 1.0, 0.5, 0.1815], ["C", 0.1667, 0.8333, 0.1815], ["C", 0.0, 0.0, 0.1815], ["C", 0.1667, 0.3333, 0.1815], ["C", 0.3333, 0.6667, 0.1815], ["C", 0.3333, 0.1667, 0.1815], ["C", 0.5, 0.5, 0.1815], ["C", 0.6667, 0.8333, 0.1815], ["C", 0.5, 1.0, 0.1815], ["C", 0.6667, 0.3333, 0.1815], ["C", 0.8333, 0.6667, 0.1815], ["C", 0.8333, 0.1667, 0.1815], ["Si", 1.0, 0.5, 0.2235], ["Si", 0.1667, 0.8333, 0.2235], ["Si", 0.0, 0.0, 0.2235], ["Si", 0.1667, 0.3333, 0.2235], ["Si", 0.3333, 0.6667, 0.2235], ["Si", 0.3333, 0.1667, 0.2235], ["Si", 0.5, 0.5, 0.2235], ["Si", 0.6667, 0.8333, 0.2235], ["Si", 0.5, 1.0, 0.2235], ["Si", 0.6667, 0.3333, 0.2235], ["Si", 0.8333, 0.6667, 0.2235], ["Si", 0.8333, 0.1667, 0.2235], ["C", 0.1667, 0.6667, 0.2375], ["C", 0.3333, 0.0, 0.2375], ["C", 0.1667, 0.1667, 0.2375], ["C", 0.3333, 0.5, 0.2375], ["C", 0.5, 0.8333, 0.2375], ["C", 0.5, 0.3333, 0.2375], ["C", 0.6667, 0.6667, 0.2375], ["C", 0.8333, 0.0, 0.2375], ["C", 0.6667, 0.1667, 0.2375], ["C", 0.8333, 0.5, 0.2375], ["C", 0.0, 0.8333, 0.2375], ["C", 0.0, 0.3333, 0.2375], ["H", 0.1667, 0.6667, 0.2612], ["H", 0.3333, 0.0, 0.2612], ["H", 0.1667, 0.1667, 0.2612], ["H", 0.3333, 0.5, 0.2612], ["H", 0.5, 0.8333, 0.2612], ["H", 0.5, 0.3333, 0.2612], ["H", 0.6667, 0.6667, 0.2612], ["H", 0.8333, 0.0, 0.2612], ["H", 0.6667, 0.1667, 0.2612], ["H", 0.8333, 0.5, 0.2612], ["H", 0.0, 0.8333, 0.2612], ["H", 0.0, 0.3333, 0.2612], ["O", 0.1663, 0.5041, 0.8099], ["O", 0.325, 0.7961, 0.8553], ["Al", 0.4054, 0.7357, 0.7196], ["O", 0.1848, 0.5458, 0.866], ["Nb", 0.9967, 0.684, 0.9327], ["O", 0.0477, 0.1347, 0.7021], ["O", 0.708, 0.0451, 0.8599], ["Al", 0.1253, 0.5288, 0.7714], ["O", 0.0074, 0.5134, 0.6447], ["O", 0.4883, 0.6846, 0.8629], ["Nb", 0.517, 0.5314, 0.8845], ["O", 0.7866, 0.3734, 0.6884], ["O", 0.934, 0.9746, 0.8534], ["O", 0.8757, 0.8298, 0.6954], ["Nb", 0.321, 0.8452, 0.7768], ["O", 0.3576, 0.8398, 0.6953], ["O", 0.0314, 0.3785, 0.6937], ["O", 0.7248, 0.5844, 0.753], ["O", 0.6043, 0.6652, 0.9137], ["Al", 0.8023, 0.5638, 0.8363], ["Al", 0.1853, 0.5073, 0.669], ["O", 0.9919, 0.8006, 0.7496], ["O", 0.8762, 0.0037, 0.9091], ["O", 0.0177, 0.3242, 0.9162], ["Nb", 0.3613, 0.6374, 0.8316], ["O", 0.7145, 0.4982, 0.8017], ["Al", 0.2796, 0.096, 0.7826], ["O", 0.3202, 0.5464, 0.9085], ["O", 0.5987, 0.5453, 0.6934], ["Nb", 0.9694, 0.1821, 0.6718], ["O", 0.1745, 0.8214, 0.9639], ["O", 0.3054, 0.6425, 0.6445], ["O", 0.2799, 0.6639, 0.7499], ["O", 0.4132, 0.3665, 0.9096], ["Al", 0.6757, 0.1989, 0.6672], ["O", 0.9075, 0.1304, 0.8068], ["Al", 0.358, 0.3318, 0.947], ["O", 0.4627, 0.8579, 0.9109], ["O", 0.5126, 0.0168, 0.6443], ["Nb", 0.1843, 0.3667, 0.889], ["O", 0.1416, 0.34, 0.6466], ["O", 0.0007, 0.0219, 0.9644], ["O", 0.6577, 0.823, 0.9646], ["Al", 0.0413, 0.4474, 0.841], ["O", 0.4617, 0.0809, 0.8719], ["Al", 0.8982, 0.3903, 0.7195], ["O", 0.335, 0.151, 0.6439], ["O", 0.1078, 0.0539, 0.8007], ["Nb", 0.3393, 0.9705, 0.6733], ["O", 0.8522, 0.1836, 0.9624], ["Nb", 0.5946, 0.0462, 0.8911], ["O", 0.5023, 0.159, 0.6862], ["Al", 0.889, 0.5426, 0.6684], ["O", 0.8834, 0.5097, 0.9147], ["O", 0.9946, 0.8234, 0.9084], ["O", 0.3268, 0.4134, 0.858], ["Nb", 0.693, 0.7362, 0.6812], ["O", 0.1503, 0.9493, 0.8588], ["O", 0.4273, 0.7921, 0.8043], ["Al", 0.4715, 0.3048, 0.6644], ["O", 0.3153, 0.9913, 0.7558], ["O", 0.0166, 0.2822, 0.8566], ["Al", 0.5189, 0.6773, 0.9462], ["O", 0.8185, 0.6381, 0.6471], ["O", 0.7629, 0.0907, 0.6898], ["O", 0.4865, 0.5053, 0.9639], ["O", 0.5987, 0.8021, 0.7078], ["O", 0.185, 0.9737, 0.6997], ["Al", 0.3354, 0.8295, 0.9449], ["O", 0.4252, 0.2773, 0.7879], ["Al", 0.8813, 0.1038, 0.8464], ["O", 0.7688, 0.2169, 0.7381], ["O", 0.9821, 0.0493, 0.6447], ["O", 0.7141, 0.1998, 0.9133], ["O", 0.1991, 0.8512, 0.6442], ["O", 0.5135, 0.9079, 0.7464], ["O", 0.8506, 0.013, 0.7507], ["O", 0.1289, 0.7032, 0.7853], ["Al", 0.3149, 0.9547, 0.8495], ["O", 0.6964, 0.3384, 0.9628], ["Al", 0.0181, 0.8086, 0.7109], ["O", 0.4738, 0.4523, 0.6438], ["Al", 0.4219, 0.4707, 0.7097], ["O", 0.9189, 0.7411, 0.8151], ["O", 0.6732, 0.5454, 0.8623], ["Al", 0.0304, 0.9217, 0.8292], ["O", 0.6371, 0.3177, 0.6429], ["Nb", 0.018, 0.1495, 0.774], ["O", 0.9933, 0.4967, 0.9626], ["O", 0.076, 0.3368, 0.7627], ["Al", 0.3051, 0.701, 0.8906], ["Al", 0.8383, 0.3534, 0.9391], ["O", 0.474, 0.9797, 0.9636], ["O", 0.3285, 0.5614, 0.6983], ["Al", 0.2086, 0.1407, 0.7142], ["Nb", 0.5355, 0.4724, 0.7817], ["O", 0.3467, 0.1821, 0.9639], ["O", 0.9961, 0.6467, 0.6976], ["O", 0.1889, 0.1496, 0.7522], ["O", 0.3604, 0.6842, 0.9629], ["O", 0.8198, 0.1964, 0.6424], ["O", 0.1367, 0.1684, 0.9021], ["O", 0.8669, 0.677, 0.9636], ["O", 0.1956, 0.7258, 0.9169], ["O", 0.3175, 0.9822, 0.8099], ["Nb", 0.7026, 0.0262, 0.7312], ["Nb", 0.8931, 0.6374, 0.7734], ["O", 0.3524, 0.2927, 0.6963], ["O", 0.9518, 0.4989, 0.7534], ["O", 0.1883, 0.318, 0.9616], ["O", 0.9085, 0.4869, 0.8376], ["Nb", 0.9765, 0.1417, 0.9362], ["Al", 0.0234, 0.9769, 0.8883], ["O", 0.444, 0.4887, 0.7474], ["O", 0.6717, 0.8153, 0.6449], ["O", 0.4721, 0.5659, 0.8073]]}, "definitions": "The barrier for holes is the channel's valence edge less the insulator's, and that for electrons is the insulator's conduction edge less the channel's. By our own rule, the glass's valence edge passes over one filled level for every 20 anions, which in oxides usually puts it 0.2 to 0.7 eV under the highest, and with nitrogen can put it further. Its conduction edge passes over up to as many empty levels that are spread over fewer than ten atoms.", "run_times": ["r²SCAN and HSE06 on the channel's crystal (8 atoms): 8 s on 16 vCPUs (Intel Xeon).", "melt, quench and vibrations of the glass with PET-MAD, 6 runs (110 atoms): 2,192 to 2,591 s each on 4 vCPUs (AMD EPYC).", "r²SCAN relaxation of the glass in the DFT code, 6 runs (110 atoms): 240 to 604 s each on 16 vCPUs (AMD EPYC, Intel Xeon).", "levels of the glass in the DFT code, once with HSE06 and twice with dielectric-dependent PBE0, 6 runs (110 atoms): 267 to 481 s each on 16 vCPUs (AMD EPYC, Intel Xeon).", "melt and quench of the insulator on the channel with PET-MAD, 10 runs (284 atoms): 1,084 to 2,249 s each on 16 vCPUs (AMD EPYC).", "r²SCAN relaxation of the stack in the DFT code, 10 runs (380 atoms): 243 to 581 s each on 16 vCPUs (Intel Xeon)."]}